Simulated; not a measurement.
{"title": "Electromigration: the electrons' wind on Si as it jumps into a vacancy of Ti5Si3", "method": "Plane-wave PAW DFT, at 570 eV with a Fermi–Dirac smearing of 0.1 eV and no spin–orbit coupling, in a cell of 144 sites at the cold lattice. r²SCAN relaxed this named jump's ends, from shaken starts, and its path, by a nudged elastic band of five images that also tried three routes to the side, and searched its start and top for lower electronic states. Other routes through the crystal weren't searched here. On a spline through that band, and with no further relaxation, 19 images gave self-consistent Hamiltonians on 4×4×4 k-points, which the program projected on s, p and d orbitals on 2×2×2. The highest energy is that of a parabola through the top three. The wind is from our own script, and not from that program. It sets each Hamiltonian into the infinite crystal, solves for the scattered waves at the Fermi level (broadened by 0.06 eV) to all orders, fills them as a current would with one relaxation time for all, in both spins, and sums their work on the atom and its yielding neighbours. Between images it interpolates the Hamiltonians by a cubic, and takes more points of that wherever the force peaks. PBEsol and RPBE take the same path, scaled to each one's own volume of the crystal, and start from the same spin state. This is a jump in the bulk, whereas atoms in a thin line mostly move along its boundaries and faces.", "our tests": "From cells of 64 sites to ones of 108 or 125, r²SCAN's K changed by 1 to 11% for the own atoms of Al, Cu and Mo, by 9 µΩ·cm (over half of a value near zero) for Rh's, and by 40% for Ni in NiAl. From about 100 sites to twice as many, it changed by 7% for that jump and by 4% for one of Al in CuAl2. Twice as many images changed it by 2% or less for Mn in Cu and Nb in Al3Nb, by 3 and 12 µΩ·cm (17% and nearly all, of values near zero) for Ir in IrAl and Rh in RhSi, and by 6 to 48% for Co in Cu, Rh, Ir, W and Co2Si, whose electronic state seems to switch on the way. A band of 11 images changed it by at most 5% in five crooked jumps, and twice the broadening raised Mo's by 11%. On unrelaxed jumps in PBEsol, a rough second route through the program's own linear response gave the force at the top within about 15% in Cu and Al and 35% in Mo. The single relaxation time is untested, and matters most where electrons and holes nearly cancel.", "lab check": "This method missed its lab check. Against 14 firmly measured effective charges times resistivities, nearly all in noble or simple metals, the main method had the wrong sign in 1 (sodium, whose cold cell distorted), and erred by a factor of 1.7 on average, with a wrong sign counted as tenfold. Against 14 less certain ones it had the wrong sign in 4, and the factor was 3.3. In transition metals its sign was wrong in 3 of 4. Most measurements include the direct force, and laboratories differ severalfold. We found none for Ru, Mo, Rh, Ir, W or a compound.", "host": {"formula": "Ti5Si3", "structure": "Mn5Si3 type", "space group": "P6_3/mcm (193)", "a, b and c in r²SCAN, Å": [7.444, 7.444, 5.115]}, "jump": {"sites": "from the Si site to another", "length, Å": 3.97, "in units of a, b and c": [0.39, 0.61, 0.0], "its path, in r²SCAN": "With its copies this jump leads only within layers. The path bends 1.3 Å off the straight line."}, "result": {"about": "K is the current's work over the whole jump, divided by the jump's length, the charge e and the current density. It's negative where the atom is pushed along the electrons' flow, towards the anode, and K over the metal's resistivity is the wind's part of this jump's effective charge Z*. The field's direct force isn't in it. An element's measured Z* combines all the jumps that carry it through the crystal, and a solute's also has the flow of vacancies around it.", "the wind's coefficient K, in µΩ·cm, for a current along the jump": {"r²SCAN": 68, "PBEsol": 282, "RPBE": 288}, "K with the Fermi level 0.05 eV lower and higher, in r²SCAN": [124, 47], "direction": "As calculated, with the current along the jump, the wind pushes it against the electrons' flow in each method, and their range is 103% of their mean. K's real sign may be the opposite, since this method often had the wrong sign against the few, uncertain measurements in transition metals. This record's doubts may reach the sign too.", "the size of its mean force at 10 MA/cm², in r²SCAN, eV/µm": 0.068, "the highest energy over the start, with no current, eV": {"r²SCAN": 5.42, "PBEsol": 5.23, "RPBE": 5.01}, "rates": {"about": "The common logarithm of (kT/h) exp(−E/kT), per second, for this jump once the vacancy is there, with the highest energy as E. The prefactor is assumed, so it may be a power of ten or two off. In our tests, larger cells changed such barriers by up to 7%, or by up to about 2.5 powers of ten at 105 °C.", "105 °C": {"r²SCAN": -59.3, "PBEsol": -56.8, "RPBE": -53.9}, "400 °C": {"r²SCAN": -27.4, "PBEsol": -26.0, "RPBE": -24.4}}}, "along the path, in r²SCAN": {"the atom's progress along the jump at each image, Å": [0.02, 0.06, 0.13, 0.25, 0.43, 0.67, 0.95, 1.26, 1.57, 1.88, 2.18, 2.46, 2.73, 3.0, 3.24, 3.46, 3.64, 3.79, 3.93], "energy at each image, eV": [0.0, 0.19, 0.69, 1.42, 2.41, 3.53, 4.49, 5.09, 5.36, 5.42, 5.39, 5.22, 4.68, 3.76, 2.68, 1.64, 0.8, 0.22, 0.0], "K in each stretch between images, µΩ·cm (none where the atom advances under 0.08 Å, though the work there counts in the whole)": [null, null, 516, 250, 313, 344, 280, 138, 28, -101, -371, -613, -405, -110, 26, 124, 191, 148], "its nearest atoms in r²SCAN, Å": {"at the start": ["1 Ti at 2.54", "1 Ti at 2.57", "1 Ti at 2.63", "3 Ti at 2.64", "1 Ti at 2.66", "2 Ti at 2.78", "1 Si at 2.99", "1 Si at 3.00"], "at the top": ["1 Ti at 2.29", "1 Si at 2.30", "1 Ti at 2.40", "1 Ti at 2.58", "1 Ti at 2.67"]}, "the whole defect's resistivity, µΩ·cm per at.%": {"by our script, with Ziman's formula, along the jump": {"at the start": 63.2, "at the middle image": 163.0}}}, "doubts": ["Some of these results are doubtful; see the notes after them."], "series": ["The electrons' wind on the host atoms in conductors for wiring"], "structures, in r²SCAN": {"crystal": {"primitive vectors, Å": [[0.0, 0.0, 5.1154], [7.4436, 0.0, 0.0], [-3.7218, 6.4464, 0.0]], "atoms, Å": ["Ti 0 4.2976 2.5577", "Ti 3.7218 2.1488 0", "Ti 3.7218 2.1488 2.5577", "Ti 0 4.2976 0", "Ti 1.8619 0 3.8366", "Ti 0.9309 1.6124 1.2788", "Ti -2.7909 4.8339 1.2788", "Ti -0.9309 1.6124 3.8366", "Ti 2.7909 4.8339 3.8366", "Ti 5.5818 0 1.2788", "Si 4.5266 0 3.8366", "Si 2.2633 3.9202 1.2788", "Si -1.4585 2.5262 1.2788", "Si -2.2633 3.9202 3.8366", "Si 1.4585 2.5262 3.8366", "Si 2.917 0 1.2788"], "supercell, in primitive vectors": [[0, 1, 2], [0, -2, -1], [3, 0, 0]]}, "the jump's two sites, Å": [[4.5266, 0.0, 3.8365], [5.1803, 3.9202, 3.8365]], "the atom and its nearest at the start, from its first site": ["Si -0.002 0.019 0.001", "Ti 2.007 1.577 0", "Ti 1.985 -1.608 0.001", "Ti -0.801 -2.144 -1.275", "Ti -0.8 -2.144 1.275", "Ti -0.744 2.204 -1.276", "Ti -0.744 2.206 1.276", "Ti -2.661 0.007 -0.001", "Ti 1.064 -0.013 -2.563", "Ti 1.064 -0.013 2.564", "Si -1.602 0.018 2.531", "Si -1.602 0.017 -2.533", "Si 1.469 2.51 2.576", "Si 1.469 2.51 -2.576", "Si 1.461 -2.533 -2.555", "Si 1.461 -2.532 2.556", "Si -3.03 2.541 0", "Si -3.071 -2.52 0", "Si 0.656 -3.93 0"], "the atom and its nearest at the top, from its first site": ["Si 1.266 1.71 -0.793", "Ti 2.668 0.949 0.853", "Si 1.303 2.62 -2.907", "Ti -0.98 2.228 -1.465", "Ti 0.981 0.003 -2.705", "Ti -0.519 2.083 1.156", "Ti 2.653 4.142 -1.221", "Ti 3.726 1.562 -2.478", "Si 4.442 2.545 0.012", "Ti 1.996 -1.612 -0.022", "Si 1.534 2.473 2.712", "Ti 2.871 4.192 1.325", "Si -1.67 0.006 -2.588", "Ti -0.923 2.136 -3.959", "Ti 0.035 4.921 -2.706", "Ti 1.081 -0.042 2.795", "Ti 4.975 -0.044 -0.011", "Ti -1.636 4.82 -0.083", "Ti 2.91 4.337 -3.817", "Ti -0.813 -2.096 -1.297", "Ti -2.684 0.002 -0.044"]}, "notes_on_the_results": {"doubts": ["This crystal has few carriers, and our tests were in good metals, so K may be far off.", "The search found moments, which the wind's runs have, but the path was relaxed without them.", "Another atom moves 1.3 Å from its site on the way."]}, "run_times": ["r²SCAN relaxation of the perfect crystal (16 atoms): 30 s on 8 vCPUs (AMD EPYC).", "r²SCAN relaxations and nudged elastic band in the DFT code, in which at least one calculation stopped for want of memory (143 atoms): 17,013 s on 16 vCPUs (Intel Xeon 6975P-C).", "r²SCAN relaxations and nudged elastic band in the DFT code (143 atoms): 621 s on one H100.", "r²SCAN single points along a jump, with their models in local orbitals, in the DFT code (143 atoms): 48,508 s on 32 vCPUs (Intel Xeon).", "PBEsol stresses of the perfect crystal, for its volume, in the DFT code (16 atoms): 74 s on 8 vCPUs (AMD EPYC).", "PBEsol single points along a jump, with their models in local orbitals, in the DFT code (143 atoms): 32,737 s on 32 vCPUs (Intel Xeon).", "RPBE stresses of the perfect crystal, for its volume, in the DFT code (16 atoms): 69 s on 8 vCPUs (AMD EPYC).", "RPBE single points along a jump, with their models in local orbitals, in the DFT code (143 atoms): 28,874 s on 32 vCPUs (AMD EPYC).", "r²SCAN residual resistivity in the DFT code, in which at least one calculation stopped for want of memory: 196 s on 16 vCPUs (AMD EPYC 9755).", "r²SCAN residual resistivity in the DFT code (143 atoms): 104 s on one H100."]}